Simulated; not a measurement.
{"material": "Au₃Zn with Al on 3 of 8 Zn sites", "family": "alloyed compounds of solder joints and wire bonds", "design": {"compound": "Au3Zn", "pad_additive": "none", "pad_percent": 20, "solder_additive": "Al", "solder_percent": 40}, "formula": "Au24Zn5Al3", "started_from": "a measured structure of the plain compound (Iwasaki, Journal of the Physical Society of Japan, 1962; Crystallography Open Database 1510519)", "space_group_of_that_start": "I4_1/acd", "method": "r²SCAN, at 0 K, with the cell and atoms relaxed and without spin–orbit coupling", "check_against_measurements": {"summary": "For plain compounds the change of volume passed its check against diffraction, where differences between two missed by 1.6 percentage points (root mean square, 106 crystals), or 2.1 for those of Fe and Co (19). So did an additive's effect on it in alloys without Fe or Co, missing by 0.8 in 10 series. The heat was compared with calorimetry on 52 crystals, and on 11 additions, whose effects it missed by 3.7 kJ for each mole of atoms, against a bar of 2.5, and the energy above rivals is unchecked.", "properties": {"change of volume": {"bar": "missed, with an error in an additive's effect of 1.01 percentage points in alloys with Fe or Co, the only ones that missed, against a bar of 1 and 1.7 for predicting no change", "least_change_taken_as_resolved": "2.2 percentage points"}, "heat of reaction": {"bar": "missed, with an error in a change of 11 kJ for each mole of atoms, against a bar of 8 and 27 for predicting no change", "least_change_taken_as_resolved": "11.1 kJ/mol of atoms"}}}, "warnings": "The compound is in the lowest of the ordered structures that were tried, which isn't always the one that is known, and it may form only when hot or under pressure. Most measured compounds of Cu, Ni, Fe and Co give out more heat than is calculated, so a positive heat needn't mean that one doesn't form. The rivals are the elements and a list of binary compounds, calculated in the same way, with no solid solutions or ternary compounds. Phonons aren't tested.", "volume_change_on_forming_from_the_solid_elements_percent": -1.27, "heat_of_formation_kJ_per_mole_of_atoms": -17.33, "energy_above_its_rivals_kJ_per_mole_of_atoms": 0.92, "rivals_lowest_mixture_by_shares_of_the_atoms": {"Au3Zn": 0.625, "Au4Al": 0.117, "Au8Al3": 0.258}, "largest_move_of_an_atom_on_relaxing_angstrom": 0.11, "largest_strain_of_the_cells_shape_percent": 1.3, "passes_the_test_of_stability": true, "test_of_stability": "On relaxing, no atom moves by over 0.6 Å and the cell's shape strains by at most 12%. The crystal also lies at most 5 kJ for each mole of atoms above its rivals, or, if the compound without additives already lies above its own rivals, at most 5 kJ more than that.", "volume_cubic_angstrom_per_atom": 16.685, "density_g_per_cm3": 15.97, "structure_before_relaxing": {"cell_angstrom": [[3.9965, -16.8969, 0.0], [3.9965, 16.8969, 0.0], [-3.9965, 0.0, 3.9965]], "symbols": ["Au", "Au", "Au", "Au", "Au", "Au", "Au", "Au", "Au", "Au", "Au", "Au", "Au", "Au", "Au", "Au", "Au", "Au", "Au", "Au", "Au", "Au", "Au", "Au", "Al", "Al", "Al", "Zn", "Zn", "Zn", "Zn", "Zn"], "fractional_positions": [[0.558, 0.442, 0.0], [0.192, 0.808, 0.5], [0.308, 0.692, 0.5], [0.442, 0.558, 0.0], [0.692, 0.308, 0.5], [0.058, 0.942, 0.0], [0.942, 0.058, 0.0], [0.808, 0.192, 0.5], [0.375, 0.125, 0.5], [0.375, 0.125, 0.0], [0.125, 0.375, 0.5], [0.625, 0.875, 0.0], [0.875, 0.625, 0.5], [0.875, 0.625, -0.0], [0.625, 0.875, 0.5], [0.125, 0.375, -0.0], [0.56, 0.06, -0.0], [0.19, 0.19, 0.5], [0.69, 0.69, 0.88], [0.06, 0.56, 0.62], [0.94, 0.44, 0.0], [0.81, 0.81, 0.5], [0.31, 0.31, 0.12], [0.44, 0.94, 0.38], [0.818, 0.182, 0.0], [0.932, 0.068, 0.5], [0.568, 0.432, 0.5], [0.182, 0.818, 0.0], [0.432, 0.568, 0.5], [0.318, 0.682, 0.0], [0.682, 0.318, 0.0], [0.068, 0.932, 0.5]]}, "structure_after_relaxing": {"cell_angstrom": [[4.0211, -16.623, -0.0036], [4.0211, 16.623, -0.0036], [-4.0248, -0.0, 3.9975]], "symbols": ["Au", "Au", "Au", "Au", "Au", "Au", "Au", "Au", "Au", "Au", "Au", "Au", "Au", "Au", "Au", "Au", "Au", "Au", "Au", "Au", "Au", "Au", "Au", "Au", "Al", "Al", "Al", "Zn", "Zn", "Zn", "Zn", "Zn"], "fractional_positions": [[0.55943, 0.44057, 0.0], [0.19004, 0.80996, 0.5], [0.30999, 0.69001, 0.5], [0.44019, 0.55981, 0.0], [0.69081, 0.30919, 0.5], [0.05936, 0.94064, 0.0], [0.94082, 0.05918, 0.0], [0.80927, 0.19073, 0.5], [0.37787, 0.12922, 0.50229], [0.37265, 0.12202, -0.00366], [0.12242, 0.37473, 0.49368], [0.62682, 0.87474, 0.00546], [0.87078, 0.62213, 0.49771], [0.87798, 0.62735, 0.00366], [0.62527, 0.87758, 0.50632], [0.12526, 0.37318, -0.00546], [0.57148, 0.06971, -0.00102], [0.17606, 0.17878, 0.50047], [0.67811, 0.67522, 0.85437], [0.07179, 0.57288, 0.6425], [0.93029, 0.42852, 0.00102], [0.82122, 0.82394, 0.49953], [0.32478, 0.32189, 0.14563], [0.42712, 0.92821, 0.3575], [0.81813, 0.18187, 0.0], [0.93118, 0.06882, 0.5], [0.56937, 0.43063, 0.5], [0.18146, 0.81854, 0.0], [0.43214, 0.56786, 0.5], [0.31783, 0.68217, 0.0], [0.68219, 0.31781, 0.0], [0.06788, 0.93212, 0.5]]}, "additives_sites": "One ordered arrangement, the lowest that the learned potential PET-MAD found on relaxing candidates. It also gave the starting volume.", "unused_percentage": "Where the design's additive is \"none\", nothing is added, and the percentage beside it has no effect.", "run_times": ["search of arrangements with the learned potential PET-MAD (32 atoms): 43 s on 16 vCPUs (AMD EPYC).", "r²SCAN relaxation of the cell, 2 runs (32 atoms): 643 to 2,272 s each on 16 vCPUs (AMD EPYC, Intel Xeon).", "r²SCAN bands in the DFT code (32 atoms): 162 s on 16 vCPUs (AMD EPYC)."]}